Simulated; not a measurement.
{"film": "amorphous In–Ga–Zn oxide (In:Ga:Zn = 5:1:6)", "defect": "one added H", "series": "Added H atoms in amorphous In–Ga–Zn oxide (In:Ga:Zn = 5:1:6), from site to site", "method": "Plane-wave PAW DFT in our DFT code, at the one k-point (¼, ¼, ¼) and at the film's own fixed lattice. r²SCAN found the structures, with the middle of a smooth cutoff at 330 eV in the searches and then at 540 eV. HSE06, DD-PBE0 and HISS are single points at those structures, at 510 eV. DD-PBE0 has 1/ε∞ = 0.256 of exact exchange, by the film's calculated ε∞, and HISS is a double range-separated hybrid. An even number of electrons was relaxed without spin, and then tested for a lower magnetic state in r²SCAN, but in the hybrids only at saddles with a narrow gap. \"HSE06, relaxed\" is no single point, but has each structure converged again in HSE06. At each charge DFT relaxed starting structures about the site, and for a full shell that stayed there a learned potential proposed more. The lowest form at the site was taken, which needn't be the lowest in the cell. Where hops were searched, it then settled, step by step, into any lower minimum that it reaches with its electrons kept, either over less than 0.2 eV or, if that minimum is no hop away, by a way no higher than its lowest hop. Values are for the settled form unless they say otherwise. H was searched throughout one sphere, of radius 3.5 Å about an O, so its forms lie at different places. At +1 it's a hydroxyl. At −1 it was searched as H⁻ on metal, and separately as a hydroxyl beside two electrons that metals trap within 4.2 Å of the H, and a level takes the lower of those in each method unless it says otherwise. That second search mostly began by drawing two metals together as the O between them made way. It had no learned potential, hops or settling, so how fast its form arises is unknown, and charge 0 wasn't started from it. A hop moves an O or H by over 1.5 Å to another site, or changes what an H is bonded to. It keeps any trapped electrons at every minimum and saddle on its way, and in r²SCAN has a barrier back of at least 0.15 eV. Its barrier is r²SCAN's highest saddle over the start, with no zero-point energy or correction for images. Where it has several, those within 0.1 eV of that one were tested too, and some lower ones, as where its prefactor is large. Its rate adds the waiting time over any of them that lengthens the wait by a quarter or more in some method. An untested one may still be the slowest. A rate is along that one way, and counts no time in any minimum but the start. A hop's end may fall further. A single hop may be undone, so these aren't the activation energies of diffusion. Climbing-image nudged elastic bands (NEBs) ran towards the likeliest neighbouring minima. A saddle was sought at each hump, and any that converged was relaxed down both sides, until saddles, or NEBs with no hump, joined the two ends, or a few rounds had run. The lowest hops found are given, with each sort of end in turn. Rates are from harmonic transition-state theory with quantum modes and no thermal expansion, times Skodje and Truhlar's tunnelling factor for a parabolic barrier. A prefactor is one saddle's rate divided by exp(−barrier/kT), so it includes the zero-point energy, which the barrier leaves out. Every method's rate has r²SCAN's prefactor, in which any other mode within 15 cm⁻¹ of zero counts as 15. The modes are the whole cell's, at the lower cutoff. Structures and charges are r²SCAN's. In, Ga and Zn count as bonded to O within 2.65, 2.35 and 2.5 Å, and to H within 2.45, 2.2 and 2.25. A bond to O is broken or made if it passes that by 0.15 Å on both sides. Coordinates are in Å from the O, the vacant site, the H or the middle of two H.", "film's_making": "The film is modelled by 7 cubic, periodic and stoichiometric cells of 162 atoms, with no surface and no hydrogen of their own. A learned potential cooled each from a melt, at 10 K/ps from 1,900 to 700 K, at no pressure. 1 more of this film's cells was dropped for beginning to crystallise. r²SCAN relaxed the cells to zero pressure, though a cube keeps a shear stress of about 1 GPa, and aged them: it put a vacancy (neutral, and +2) or a proton at each O, or a hydride beside each metal atom, relaxed, undid that and relaxed again, and kept any form that was over 0.04 eV lower with no O–O or metal–metal bond. A wider search can still find lower ones. A sputtered or ALD film isn't made so, and its structure may differ.", "known_errors": "At 34 sites r²SCAN's search was repeated with twice the effort and another seed. Of their 50 lowest barriers, 37 stayed within 0.05 eV. The rest moved by a median of 24%, and three several-fold, mostly as the defect began in another form. At the full cutoff and with opposite finite differences, 12 hops' r²SCAN prefactors moved by 0.08 of a decade (root mean square; 20%), but the harmonic approximation itself wasn't tested. Converged again in cells eight times as large, in r²SCAN at the lower cutoff, 61 barriers moved by 0.10 eV (root mean square; 12% of their mean), and most where the defect rearranges the film widely. Nine more had saddles whose filled level lay over r²SCAN's conduction edge or within 0.3 eV of it, and at least four of those ionised. Even with their electrons kept at the defect, the nine fell by 25% on average (17% in HSE06 at those structures), and two by over 75%. At the same structures, 31 r²SCAN barriers differed in VASP by 0.05 eV (root mean square; 6%). Against the RPA at the same structures, 36 barriers of defects with H were on average 12% lower in r²SCAN, and 7 to 8% in HSE06 and DD-PBE0, while HISS's scattered by 12%. For 24 of bare vacancies, the root mean square difference was 5% in HSE06 and DD-PBE0, 10% in r²SCAN and 14% in HISS. ", "lab_check": "We found no measurement of single hops in a film, or of H⁻'s, so only H⁺'s long-range diffusion was tested. For H⁺ in crystalline In₂O₃, HSE06's diffusivity at 450 °C was 6 times the measured one, within our bar of 30 times, but its activation energy was 44% (0.21 eV) too high, which misses our bar of 25%. In amorphous InGaZnO₄, HSE06's diffusivity (a geometric mean of eight cells) was off from four measured ones by a factor of 12 (from the logarithms' root mean square), within the bar of 30, being about 12 times too low at 100 °C and 19 times too high at 400. Its activation energy was 54% (0.44 eV) over the slope through those four, which misses the bar of 25%, and the other methods' were 46 to 68% over. The search was widened after the first comparison, in which HSE06 had a factor of 14 and 61%. The four are from one study, by way of a later paper's figure, of films rich in H whose ratio we took to be 1:1:1, and don't lie on one line: deuterium's slope up to 200 °C is 0.89 eV, and H's from 300 °C is 1.29. In crystalline ZnO, where we set no bar as measured slopes disagree, HSE06's diffusivity at 300 °C was about 85 times two measured ones, which traps may lower. Models of films' anneals and transistors' drift that were built on like calculations have missed their tests against measurements.", "cell": {"atoms": "In30 Ga6 Zn36 O90", "side_Å": 12.66, "film's_density_g/cm³": 6.14}, "site": "cell 1, site 138, an O that was chosen at random, apart from its cell's others", "charges": [{"charge": "+1", "start": {"hydrogen_is": "a hydroxyl", "hydrogen": [{"nearest_O_Å": 0.968, "next_O_Å": 2.79, "between_those_O_Å": 3.05, "nearest_O's_metals": "Zn at 2.09 Å (4 O), In at 2.32 Å (6 O), In at 2.39 Å (5 O)", "Bader_charge_e": 0.55}]}, "search": "13 relaxations at neighbouring places, 31 NEBs and 37 saddles", "hops": [{"hop": "the proton moves to another O", "saddles_on_the_way": 2, "at_the_highest": "H turns on its O", "H_moves_Å": [3.67], "film's_change": {"furthest_move": "Zn by 0.96 Å", "move_over_0.5_Å": "1 Zn", "bonds_broken": "3 Zn–O", "bonds_made": "1 In–O and 1 Zn–O"}, "saddle": {"its_unstable_mode_moves_most": "H", "hydrogen": [{"nearest_O_Å": 0.966, "next_O_Å": 2.51, "between_those_O_Å": 2.96, "nearest_O's_metals": "Zn at 2.02 Å (4 O), In at 2.23 Å (6 O)", "Bader_charge_e": 0.52}], "atoms_within_3.5_Å_of_the_moving_H_xyz": "H 0.00 0.00 0.00; O 0.24 0.91 0.22; In -1.84 -0.84 1.20; In 1.94 0.61 -1.20; O 2.10 -1.36 -0.17; Zn 0.42 1.21 2.21; O -2.35 -0.64 -0.77; O 0.54 -0.48 -2.48; In -1.47 -0.23 -2.60; O -0.96 -2.72 1.07; O -1.23 0.29 2.81; Zn 1.28 -2.21 -1.74; Zn 1.94 -1.59 1.86; O 2.12 0.27 2.57", "imaginary_wavenumber_cm⁻¹": 320}, "end": {"hydrogen_is": "a hydroxyl", "hydrogen": [{"nearest_O_Å": 0.972, "next_O_Å": 2.54, "between_those_O_Å": 3.44, "nearest_O's_metals": "Zn at 2.04 Å (4 O), Zn at 2.20 Å (5 O), In at 2.28 Å (6 O)", "Bader_charge_e": 0.56}]}, "end_over_the_start_eV": {"r²SCAN": 0.03, "HSE06": 0.0, "DD-PBE0": 0.0, "HISS": -0.09, "HSE06, relaxed": 0.02}, "barrier_eV": {"r²SCAN": 0.48, "HSE06": 0.42, "DD-PBE0": 0.42, "HISS": 0.36, "HSE06, relaxed": 0.43}, "barrier's_range_across_methods": {"eV": 0.13, "percent_of_their_mean": 30}, "repeats": [{"method": "r²SCAN in VASP 6.6.1, with its usual PAW potentials (In_d, Ga_d, Zn, O and H), at 600 eV and at the same k-point and structures. Where a filled level lies within 0.5 eV of the conduction edge, the lower of a singlet and a triplet is taken. A charged cell's PBEsol start warns of BRMIX, as it begins from neutral atoms.", "barrier_eV": 0.51}], "zero-point_change_eV": 0.01, "other_saddles_that_slow_it": [{"over_r²SCAN's_highest_eV": {"r²SCAN": -0.02, "HSE06": 0.02, "DD-PBE0": 0.02, "HISS": 0.08}, "imaginary_wavenumber_cm⁻¹": 844, "zero-point_change_eV": -0.09, "prefactor_THz": {"100 °C": 89.0, "250 °C": 30.0, "400 °C": 17.0}}], "rates": {"100 °C": {"prefactor_THz": 2.5, "log10_of_the_rate_per_second": {"r²SCAN": 5.9, "HSE06": 6.7, "DD-PBE0": 6.7, "HISS": 7.5, "HSE06, relaxed": 6.6}, "range_in_decades": 1.6, "H's_rate_over_D's": 1.4}, "250 °C": {"prefactor_THz": 2.8, "log10_of_the_rate_per_second": {"r²SCAN": 7.8, "HSE06": 8.3, "DD-PBE0": 8.3, "HISS": 8.8, "HSE06, relaxed": 8.3}, "range_in_decades": 1.0, "H's_rate_over_D's": 1.4}, "400 °C": {"prefactor_THz": 2.9, "log10_of_the_rate_per_second": {"r²SCAN": 8.8, "HSE06": 9.2, "DD-PBE0": 9.2, "HISS": 9.6, "HSE06, relaxed": 9.2}, "range_in_decades": 0.8, "H's_rate_over_D's": 1.4}}, "notes": ["Its rates, and H's over D's (in r²SCAN), count the other saddle given too, while the barrier and the prefactor beside them are those of r²SCAN's highest alone. A height over it is from single points at both saddles, as the search left them, with spin tested only at a narrow gap. Relaxed HSE06 takes HSE06's."]}, {"hop": "the proton moves to another O", "saddles_on_the_way": 2, "H_moves_Å": [2.51], "film's_change": {"furthest_move": "Zn by 0.60 Å", "move_over_0.5_Å": "1 Zn", "bonds_broken": "1 In–O and 2 Zn–O", "bonds_made": "1 In–O"}, "saddle": {"its_unstable_mode_moves_most": "H", "hydrogen": [{"nearest_O_Å": 1.172, "next_O_Å": 1.26, "between_those_O_Å": 2.42, "nearest_O's_metals": "In at 2.03 Å (5 O), In at 2.10 Å (5 O)", "Bader_charge_e": 0.61}], "atoms_within_3.5_Å_of_the_moving_H_xyz": "H 0.00 0.00 0.00; O 0.75 0.48 -0.76; O -0.66 -0.49 0.95; In 2.02 -1.10 -0.78; In 0.36 2.50 -0.32; Zn -2.07 0.98 1.30; Zn 0.29 -0.35 2.69; O -0.89 2.55 1.33; O -1.40 2.16 -1.60; O 0.58 -2.13 -2.11; In -1.44 -1.84 -2.12; In -1.72 -2.29 1.51", "imaginary_wavenumber_cm⁻¹": 572}, "end": {"hydrogen_is": "a hydroxyl", "hydrogen": [{"nearest_O_Å": 0.996, "next_O_Å": 1.72, "between_those_O_Å": 2.6, "nearest_O's_metals": "Ga at 1.88 Å (4 O), Zn at 2.02 Å (4 O), In at 2.65 Å (5 O)", "Bader_charge_e": 0.62}]}, "end_over_the_start_eV": {"r²SCAN": 0.14, "HSE06": 0.14, "DD-PBE0": 0.14, "HISS": 0.19, "HSE06, relaxed": 0.16}, "barrier_eV": {"r²SCAN": 0.72, "HSE06": 0.68, "DD-PBE0": 0.69, "HISS": 0.77, "HSE06, relaxed": 0.71}, "barrier's_range_across_methods": {"eV": 0.09, "percent_of_their_mean": 12}, "zero-point_change_eV": -0.12, "rates": {"100 °C": {"prefactor_THz": 99.0, "log10_of_the_rate_per_second": {"r²SCAN": 4.3, "HSE06": 4.8, "DD-PBE0": 4.7, "HISS": 3.6, "HSE06, relaxed": 4.5}, "range_in_decades": 1.2, "H's_rate_over_D's": 3.5}, "250 °C": {"prefactor_THz": 36.0, "log10_of_the_rate_per_second": {"r²SCAN": 6.6, "HSE06": 7.0, "DD-PBE0": 6.9, "HISS": 6.2, "HSE06, relaxed": 6.7}, "range_in_decades": 0.9, "H's_rate_over_D's": 2.6}, "400 °C": {"prefactor_THz": 20.0, "log10_of_the_rate_per_second": {"r²SCAN": 7.9, "HSE06": 8.2, "DD-PBE0": 8.1, "HISS": 7.6, "HSE06, relaxed": 8.0}, "range_in_decades": 0.7, "H's_rate_over_D's": 2.2}}}, {"hop": "the proton moves to another O", "saddles_on_the_way": 3, "at_the_highest": "a rearrangement on the way", "H_moves_Å": [3.38], "film's_change": {"furthest_move": "Zn by 1.44 Å", "move_over_0.5_Å": "2 Zn", "bonds_broken": "2 Zn–O", "bonds_made": "3 Zn–O"}, "saddle": {"its_unstable_mode_moves_most": "O", "hydrogen": [{"nearest_O_Å": 1.002, "next_O_Å": 1.68, "between_those_O_Å": 2.67, "nearest_O's_metals": "Zn at 2.06 Å (5 O), In at 2.30 Å (6 O), In at 2.42 Å (5 O)", "Bader_charge_e": 0.59}], "moving_O's_metals": "Zn at 2.02 Å (4 O), In at 2.10 Å (5 O), In at 2.33 Å (6 O), In at 2.44 Å (6 O)", "atoms_within_3.5_Å_of_the_moving_O_xyz": "O 0.00 0.00 0.00; Zn -0.67 -1.87 -0.33; In 0.84 1.92 -0.06; In 0.30 -0.36 2.28; In -1.04 0.43 -2.16; Zn 2.13 -1.37 0.14; O 1.86 1.02 1.66; O -0.61 -2.25 1.57; O 0.24 2.04 -2.04; O 1.11 -2.48 -1.02; O -1.99 -1.48 -1.72; O -2.84 1.28 -1.41; O -1.71 -0.16 3.01", "imaginary_wavenumber_cm⁻¹": 67}, "end": {"hydrogen_is": "a hydroxyl", "hydrogen": [{"nearest_O_Å": 0.998, "next_O_Å": 1.69, "between_those_O_Å": 2.66, "nearest_O's_metals": "Zn at 2.10 Å (4 O), In at 2.13 Å (5 O), In at 2.24 Å (5 O)", "Bader_charge_e": 0.63}]}, "end_over_the_start_eV": {"r²SCAN": 0.33, "HSE06": 0.37, "DD-PBE0": 0.38, "HISS": 0.42, "HSE06, relaxed": 0.39}, "barrier_eV": {"r²SCAN": 0.75, "HSE06": 0.7, "DD-PBE0": 0.71, "HISS": 0.77, "HSE06, relaxed": 0.71}, "barrier's_range_across_methods": {"eV": 0.06, "percent_of_their_mean": 9}, "zero-point_change_eV": 0.0, "rates": {"100 °C": {"prefactor_THz": 6.1, "log10_of_the_rate_per_second": {"r²SCAN": 2.7, "HSE06": 3.3, "DD-PBE0": 3.2, "HISS": 2.4, "HSE06, relaxed": 3.2}, "range_in_decades": 0.9, "H's_rate_over_D's": 1.1}, "250 °C": {"prefactor_THz": 5.9, "log10_of_the_rate_per_second": {"r²SCAN": 5.6, "HSE06": 6.0, "DD-PBE0": 5.9, "HISS": 5.4, "HSE06, relaxed": 5.9}, "range_in_decades": 0.6, "H's_rate_over_D's": 1.1}, "400 °C": {"prefactor_THz": 5.5, "log10_of_the_rate_per_second": {"r²SCAN": 7.1, "HSE06": 7.5, "DD-PBE0": 7.4, "HISS": 7.0, "HSE06, relaxed": 7.4}, "range_in_decades": 0.5, "H's_rate_over_D's": 1.1}}}]}, {"charge": "−1", "start": {"hydrogen_is": "H on metal", "hydrogen": [{"nearest_O_Å": 2.441, "its_metals": "Ga at 1.59 Å (4 O)", "Bader_charge_e": -0.42}]}, "search": "22 relaxations at neighbouring places, 16 NEBs and 23 saddles", "ionising": "It can give electrons to the conduction band, as it becomes a hydroxyl. In r²SCAN the lowest such way found has its top 1.07 eV over the start. That is only an upper bound, and has no rate, since the band lies well over its true edge at this k-point.", "hops": [{"hop": "H moves among the metals", "saddles_on_the_way": 1, "H_moves_Å": [2.01], "film's_change": {"furthest_move": "O by 0.65 Å", "move_over_0.5_Å": "2 O", "bonds_broken": "1 In–O and 1 Zn–O", "bonds_made": "2 In–O"}, "saddle": {"its_unstable_mode_moves_most": "H", "hydrogen": [{"nearest_O_Å": 2.42, "its_metals": "Zn at 1.84 Å (4 O), Ga at 2.04 Å (4 O), Zn at 2.22 Å (4 O)", "Bader_charge_e": -0.48}], "atoms_within_3.5_Å_of_the_moving_H_xyz": "H 0.00 0.00 0.00; Zn 0.23 1.05 -1.50; Ga -0.61 -0.80 1.78; Zn 2.08 0.58 0.53; O -1.90 0.88 -1.22; O 1.26 -0.49 2.02; Zn -2.03 -1.09 -1.13; O -1.12 1.03 2.07; O 2.17 0.47 -1.40; Ga -2.04 1.64 0.47; O -2.13 -1.51 0.82; O -0.57 -2.23 -1.81; O 1.37 2.63 1.25; O 0.41 3.08 -1.44; O 0.18 0.37 -3.44", "imaginary_wavenumber_cm⁻¹": 158}, "end": {"hydrogen_is": "H on metal", "hydrogen": [{"nearest_O_Å": 2.464, "its_metals": "Zn at 1.64 Å (4 O), Zn at 1.78 Å (4 O)", "Bader_charge_e": -0.45}]}, "end_over_the_start_eV": {"r²SCAN": 0.25, "HSE06": 0.3, "DD-PBE0": 0.3, "HISS": 0.36, "HSE06, relaxed": 0.29}, "barrier_eV": {"r²SCAN": 0.41, "HSE06": 0.45, "DD-PBE0": 0.46, "HISS": 0.58, "HSE06, relaxed": 0.44}, "barrier's_range_across_methods": {"eV": 0.17, "percent_of_their_mean": 37}, "repeats": [{"method": "r²SCAN in VASP 6.6.1, with its usual PAW potentials (In_d, Ga_d, Zn, O and H), at 600 eV and at the same k-point and structures. Where a filled level lies within 0.5 eV of the conduction edge, the lower of a singlet and a triplet is taken. A charged cell's PBEsol start warns of BRMIX, as it begins from neutral atoms.", "barrier_eV": 0.4}], "zero-point_change_eV": -0.08, "rates": {"100 °C": {"prefactor_THz": 190.0, "log10_of_the_rate_per_second": {"r²SCAN": 8.8, "HSE06": 8.2, "DD-PBE0": 8.1, "HISS": 6.5, "HSE06, relaxed": 8.3}, "range_in_decades": 2.3, "H's_rate_over_D's": 1.5}, "250 °C": {"prefactor_THz": 120.0, "log10_of_the_rate_per_second": {"r²SCAN": 10.2, "HSE06": 9.8, "DD-PBE0": 9.7, "HISS": 8.5, "HSE06, relaxed": 9.8}, "range_in_decades": 1.6, "H's_rate_over_D's": 1.3}, "400 °C": {"prefactor_THz": 95.0, "log10_of_the_rate_per_second": {"r²SCAN": 10.9, "HSE06": 10.6, "DD-PBE0": 10.6, "HISS": 9.7, "HSE06, relaxed": 10.7}, "range_in_decades": 1.3, "H's_rate_over_D's": 1.2}}}, {"hop": "from H on metal to a hydroxyl", "saddles_on_the_way": 1, "H_moves_Å": [2.17], "film's_change": {"furthest_move": "O by 0.61 Å", "move_over_0.5_Å": "1 O", "bonds_broken": "1 Ga–O"}, "saddle": {"its_unstable_mode_moves_most": "H", "hydrogen": [{"nearest_O_Å": 1.33, "next_O_Å": 2.8, "between_those_O_Å": 3.65, "nearest_O's_metals": "Zn at 1.94 Å (4 O), Zn at 1.96 Å (4 O), Zn at 1.97 Å (5 O), Zn at 2.42 Å (5 O)", "its_metals": "Ga at 1.67 Å (3 O), Zn at 2.23 Å (4 O)", "Bader_charge_e": 0.04}], "atoms_within_3.5_Å_of_the_moving_H_xyz": "H 0.00 0.00 0.00; O -1.23 -0.22 -0.46; Ga 1.22 0.56 0.98; Zn -0.44 0.36 -2.15; Zn -0.99 -2.13 -0.18; Zn -2.53 0.93 0.47; O 0.64 2.47 1.14; O 0.86 -0.09 2.69; Zn -0.88 -0.95 2.71; O 1.09 -0.71 -2.75; O 0.03 2.29 -2.08; Ga -0.31 3.08 -0.42; Ga 1.80 -2.03 -1.67; O -0.79 -2.63 1.64; O 0.10 -2.89 -1.63; O -2.52 -0.02 2.17; O -1.90 2.76 0.43; O 3.03 1.07 1.08; O 2.72 -2.08 -0.06", "imaginary_wavenumber_cm⁻¹": 991}, "end": {"hydrogen_is": "a hydroxyl", "hydrogen": [{"nearest_O_Å": 1.009, "next_O_Å": 2.83, "between_those_O_Å": 3.58, "nearest_O's_metals": "Zn at 2.00 Å (4 O), Zn at 2.00 Å (4 O), Zn at 2.05 Å (5 O)", "Bader_charge_e": 0.43}], "trapped_electrons": {"of_the_highest_filled_level": "Ga with 3 O has 22% (and gains 0.80 e)"}}, "end_over_the_start_eV": {"r²SCAN": 0.81, "HSE06": 0.82, "DD-PBE0": 0.86, "HISS": 1.01, "HSE06, relaxed": 0.8}, "barrier_eV": {"r²SCAN": 1.03, "HSE06": 1.04, "DD-PBE0": 1.06, "HISS": 1.11, "HSE06, relaxed": 1.04}, "barrier's_range_across_methods": {"eV": 0.08, "percent_of_their_mean": 8}, "zero-point_change_eV": -0.04, "rates": {"100 °C": {"prefactor_THz": 56.0, "log10_of_the_rate_per_second": {"HSE06": -0.4, "DD-PBE0": -0.6, "HISS": -1.3, "HSE06, relaxed": -0.3}, "range_in_decades": 1.0, "H's_rate_over_D's": 2.7}, "250 °C": {"prefactor_THz": 30.0, "log10_of_the_rate_per_second": {"HSE06": 3.4, "DD-PBE0": 3.3, "HISS": 2.7, "HSE06, relaxed": 3.4}, "range_in_decades": 0.7, "H's_rate_over_D's": 1.9}, "400 °C": {"prefactor_THz": 23.0, "log10_of_the_rate_per_second": {"HSE06": 5.5, "DD-PBE0": 5.4, "HISS": 5.0, "HSE06, relaxed": 5.6}, "range_in_decades": 0.5, "H's_rate_over_D's": 1.7}}, "notes": ["At the saddle, in r²SCAN, the highest filled level lies over the conduction edge or within 0.3 eV of it, so in a larger cell the band may take its electrons.", "At the end, in r²SCAN, HSE06, HISS and relaxed HSE06, the highest filled level lies over the conduction edge or within 0.3 eV of it, so in a larger cell the band may take its electrons."]}]}], "note_on_the_runs": "A run of rough relaxations has up to four, with the time of all and the steps of the longest.", "run_times": ["rough r²SCAN relaxations of a search, in our DFT code, 10 runs (163 atoms): 65 to 432 s each on 8 vCPUs (AMD EPYC).", "rough r²SCAN bands, with their saddles and descents, in our DFT code, 47 runs (163 atoms): 149 to 2,489 s each on 8 vCPUs (AMD EPYC, Intel Xeon).", "r²SCAN saddle search and single point, in our DFT code, 6 runs (163 atoms): 254 to 559 s each on 8 vCPUs (AMD EPYC).", "single points in HSE06, DD-PBE0, HISS, with the search for lower states, in our DFT code, 10 runs (163 atoms): 36 to 88 s each on one H200.", "HSE06 saddle search and single point, in our DFT code, 5 runs (163 atoms): 26 to 43 s each on one H200.", "r²SCAN relaxation and single point, in our DFT code, 5 runs (163 atoms): 205 to 308 s each on 8 vCPUs (AMD EPYC).", "HSE06 relaxation and single point, in our DFT code, 5 runs (163 atoms): 21 to 32 s each on one H200.", "the whole cell's rough r²SCAN force constants, by finite differences, in our DFT code, 7 runs (163 atoms): 153 to 232 s each on one H200.", "the whole cell's rough r²SCAN force constants, by finite differences, in our DFT code (163 atoms): 200 s on one H100.", "single points in r²SCAN, HSE06, DD-PBE0, HISS, with the search for lower states, in our DFT code, 2 runs (163 atoms): 39 to 69 s each on one H100."]}